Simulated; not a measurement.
{"material": "amorphous SiO₂/largely crystalline HfO₂ with an oxide layer of 50% Dy and 50% Gd, at 3.6×10¹⁴ cations/cm²", "family": "thinner and thicker dipole layers between amorphous silica and largely crystalline hafnia", "design": {"dopant": "Dy", "codopant": "Gd", "share": 50, "cations": 4}, "added_cations_1e14_per_cm2": {"Dy": 1.81, "Gd": 1.81}, "method": "Learned potentials made this structure. NEP89 quenched the two films, and PET-MAD relaxed them, and then, with every mass set to 25 u, melted the middle of the stack at 5000 K, held it at 3200 K for 4.5 ps, cooled it to 1400 K in 9 ps and then to 100 K, and relaxed it. r²SCAN in VASP at 420 eV (PAW, Γ point, dipole correction) then relaxed it for up to 12 steps, towards 0.12 eV/Å. Atoms tagged 0 stayed where the potentials put them, and those tagged 2 moved as one body. A threshold shift is the vacuum step of a blank, which is the same stack with a layer of HfO₂, less this stack's. The learned potential is poor for open 4f shells, so it melted Y in place of Dy, and only the DFT relaxation tells the two apart. There Dy is trivalent, with its 4f electrons held in the core, so their levels are left out of the gap. The learned potential is poor for open 4f shells, so it melted Y in place of Gd, and only the DFT relaxation tells the two apart. There Gd is trivalent, with its 4f electrons held in the core, so their levels are left out of the gap. Our DFT code has no PAW file of Eu, Gd or Yb with 4f in the core, so VASP calculated these cells. The undoped ones are our DFT code's. The blank's layer has as many cations as this one. What HSE06 adds to the blank is taken from a blank with eight. No cell was tested for whether bonds still join the silica to the hafnia.", "check_against_measurements": "At this dose the method failed its check. With La, Al and Y, mean shifts from the blank were 0.165 V off, where predicting no shift gives 0.166, though the three came out in the measured order. From the stack with no layer, which wasn't the check's zero, they were 0.05 V off. The measured values were interpolated or scaled from other doses, and the other elements and quantities are unchecked at this one. Measured with Dy alone, in other stacks: about −0.25 V from a 1 nm cap, of which an unknown share reached the interface (Van Elshocht et al., Journal of Vacuum Science and Technology B 27, 209, 2009). Measured with Gd alone, in other stacks: about −0.35 V from a cap of unknown dose, though +0.11 V without the gate's silicon overlayer (Caraveo-Frescas et al., Applied Physics Letters, 2012).", "limits": "There is no silicon channel, gate metal or fixed charge, and the layer was put at the interface by hand. The potentials have no explicit long-range electrostatics. PET-MAD's energies favour large dipoles more than r²SCAN's do, so it probably exaggerates differences between layers. The slab's free faces can set its gap. The melt's height is fixed by an assumed volume for each oxide, which the added thickness mostly repeats.", "note": "This is one small glass. Its step scatters from glass to glass by 0.6 to 1.2 V, depending on the layer, so only the mean of many is a prediction. A state's shares are of its weight inside VASP's PAW spheres, and another division would give other shares.", "caution": "Some of these results are doubtful; see the notes after them.", "zero_of_the_shifts": "The blank only adds HfO₂ to HfO₂, which should shift nothing, yet its vacuum step lies 0.21 ± 0.05 V from that of the stack with no layer, for an unknown cause. So the zero of these shifts is unsure by about that much, and those from the blank were mostly more negative than the measured ones.", "threshold_shift_of_all_cells_V": {"mean": -0.305, "standard_error": 0.072, "cells": 127, "mean_from_the_stack_with_no_layer": -0.09}, "r2SCAN": {"vacuum_step_hafnia_less_silica_eV": -0.942, "slab_gap_eV": 4.086, "highest_filled_state_shares": {"O": 0.95, "Si": 0.01, "Hf": 0.02, "Dy": 0.01, "Gd": 0.01}, "lowest_empty_state_shares": {"O": 0.13, "Si": 0.0, "Hf": 0.84, "Dy": 0.01, "Gd": 0.01}, "threshold_shift_V": -0.057, "largest_force_left_eV_per_angstrom": 0.102, "dopants": {"Dy": {"effective_coordination_number": 4.81, "oxygen_bond_angstrom": 2.207, "share_of_its_oxygens_on_Si": 0.36, "share_of_its_oxygens_on_Hf": 0.64}, "Gd": {"effective_coordination_number": 4.79, "oxygen_bond_angstrom": 2.282, "share_of_its_oxygens_on_Si": 0.4, "share_of_its_oxygens_on_Hf": 0.7}}, "Si_O_Si_bridges": 41, "oxygens_on_one_Si": 14, "O_O_bonds": 0}, "structure_from_the_learned_potentials": {"cell_angstrom": [10.5, 10.5, 28.0], "elements": "O O Si O O O O Si Si O O Si O O O Si O O Si Si Si O O Si O O O Si O O Si Si O O O O O Si Si O O O Si Si O O Si O O Si O O O O O O O O O Si O Si Si O O O O Si Si O O Si O Hf O Hf O Hf Hf O O Hf Hf O O O O Hf O O O O O O O Hf O Hf O Hf O Hf O O Hf O O Hf O O O Hf O Hf O O O O O Hf O O O Hf O O O O Hf Hf O Hf Hf Hf O O O Hf O O O O O Hf O O O Dy Gd O Gd Dy O O", "tags": "0111010001010011100100100000110011000100101011101110101000011010111101111122111211212222112221121111121221112222222211111211121212211212222112221111111111", "positions_angstrom": [[2.293, 9.936, 7.157], [7.508, 0.501, 10.049], [3.427, 6.357, 11.436], [1.462, 1.507, 14.508], [10.026, 10.475, 7.362], [1.96, 7.078, 11.57], [7.614, 9.796, 6.053], [3.198, 8.731, 6.562], [0.568, 2.601, 8.63], [7.509, 2.964, 15.505], [9.346, 1.275, 5.265], [5.067, 0.272, 14.187], [1.461, 1.271, 8.638], [9.196, 4.045, 5.396], [5.464, 2.709, 11.953], [5.192, 5.477, 9.279], [5.398, 7.552, 16.636], [6.15, 9.936, 8.209], [1.002, 10.329, 8.056], [6.702, 3.648, 11.47], [3.392, 6.002, 7.439], [3.493, 7.612, 7.715], [4.303, 6.852, 12.632], [0.441, 7.893, 5.762], [5.853, 1.203, 6.247], [0.282, 7.858, 7.404], [1.754, 5.787, 7.505], [6.083, 5.442, 6.704], [3.565, 4.859, 14.488], [4.877, 0.508, 10.429], [0.398, 6.431, 8.214], [9.341, 2.633, 6.186], [4.39, 6.601, 10.118], [2.971, 2.223, 11.08], [2.081, 8.043, 5.49], [0.166, 2.857, 7.088], [4.703, 9.292, 6.081], [2.04, 3.55, 11.06], [6.062, 10.117, 6.592], [10.09, 9.16, 5.181], [9.926, 10.175, 14.475], [6.029, 2.026, 8.708], [0.392, 0.736, 13.643], [9.2, 10.286, 5.957], [0.873, 9.591, 9.565], [1.299, 3.676, 9.597], [0.292, 9.841, 11.082], [9.614, 5.577, 7.618], [8.097, 2.797, 11.161], [4.338, 1.538, 11.569], [9.62, 2.289, 9.297], [6.267, 6.156, 8.147], [6.68, 0.426, 13.822], [4.55, 5.86, 6.237], [9.649, 0.471, 11.098], [10.116, 6.56, 5.25], [7.469, 5.895, 5.931], [5.995, 3.833, 6.708], [8.076, 2.392, 7.165], [6.072, 0.551, 9.362], [3.063, 4.764, 11.33], [9.087, 5.544, 6.042], [8.717, 1.501, 10.341], [3.85, 4.76, 8.408], [4.599, 9.299, 14.526], [10.22, 8.393, 11.547], [0.932, 3.502, 12.261], [0.359, 6.928, 11.32], [6.465, 2.39, 7.19], [6.134, 4.545, 10.241], [0.266, 6.51, 9.763], [6.767, 7.075, 15.836], [7.311, 4.349, 12.803], [7.166, 3.594, 17.469], [4.671, 0.471, 20.81], [8.163, 1.732, 22.389], [1.2, 4.598, 16.759], [1.4, 7.663, 18.695], [1.87, 3.184, 18.065], [6.409, 2.884, 22.817], [10.023, 5.816, 12.128], [9.468, 8.847, 16.062], [9.909, 4.318, 21.286], [2.996, 2.771, 16.521], [4.67, 5.72, 20.804], [9.916, 0.442, 22.763], [1.159, 0.476, 20.805], [4.665, 6.98, 22.386], [10.036, 4.4, 14.678], [8.935, 4.381, 18.062], [9.918, 8.133, 22.816], [8.166, 8.448, 21.002], [4.668, 8.447, 20.997], [7.748, 8.207, 15.269], [6.072, 7.002, 18.966], [4.664, 1.732, 22.389], [6.257, 9.616, 19.216], [9.499, 4.047, 12.845], [0.937, 9.069, 17.337], [4.491, 1.506, 17.259], [2.766, 9.273, 19.217], [1.16, 1.733, 22.387], [10.027, 9.818, 19.29], [1.16, 3.2, 20.996], [1.162, 6.983, 22.382], [4.392, 10.103, 17.174], [1.108, 10.465, 12.368], [8.185, 1.182, 14.777], [6.419, 0.442, 22.76], [4.662, 3.194, 20.994], [2.912, 5.691, 22.748], [9.916, 9.57, 21.289], [8.158, 5.726, 20.805], [2.911, 4.313, 21.283], [8.16, 3.199, 20.998], [1.154, 5.724, 20.802], [6.429, 1.818, 17.975], [3.091, 4.378, 19.152], [5.342, 4.338, 16.895], [8.08, 6.626, 18.755], [6.434, 4.467, 19.192], [2.913, 8.13, 22.814], [7.682, 6.009, 16.773], [4.74, 8.63, 18.395], [10.357, 7.125, 15.696], [6.413, 5.691, 22.762], [0.327, 1.897, 18.12], [6.413, 8.132, 22.819], [4.74, 5.455, 18.557], [6.418, 9.566, 21.291], [8.171, 0.475, 20.807], [1.222, 0.236, 18.646], [9.939, 5.398, 16.495], [6.411, 4.317, 21.288], [6.085, 6.162, 14.692], [9.91, 2.884, 22.816], [2.913, 0.441, 22.756], [8.164, 6.98, 22.39], [2.912, 2.882, 22.814], [4.932, 1.54, 15.263], [2.904, 1.482, 18.646], [1.165, 8.45, 20.992], [9.909, 5.692, 22.758], [2.916, 9.566, 21.289], [8.531, 0.282, 16.489], [10.243, 6.574, 18.444], [9.598, 1.889, 13.422], [8.017, 0.081, 18.56], [5.527, 4.043, 14.544], [8.392, 8.377, 17.852], [1.856, 3.601, 14.77], [4.096, 7.223, 14.642], [3.247, 6.957, 18.223], [4.143, 0.754, 12.926]]}, "structure_after_r2SCAN": {"cell_angstrom": [10.5, 10.5, 28.0], "elements": "O O Si O O O O Si Si O O Si O O O Si O O Si Si Si O O Si O O O Si O O Si Si O O O O O Si Si O O O Si Si O O Si O O Si O O O O O O O O O Si O Si Si O O O O Si Si O O Si O Hf O Hf O Hf Hf O O Hf Hf O O O O Hf O O O O O O O Hf O Hf O Hf O Hf O O Hf O O Hf O O O Hf O Hf O O O O O Hf O O O Hf O O O O Hf Hf O Hf Hf Hf O O O Hf O O O O O Hf O O O Dy Gd O Gd Dy O O", "tags": "0111010001010011100100100000110011000100101011101110101000011010111101111122111211212222112221121111121221112222222211111211121212211212222112221111111111", "positions_angstrom": [[2.293, 9.936, 7.157], [7.574, 0.494, 10.004], [3.451, 6.319, 11.479], [1.751, 1.43, 14.451], [10.026, 10.475, 7.362], [1.987, 7.032, 11.53], [7.614, 9.796, 6.053], [3.198, 8.731, 6.562], [0.568, 2.601, 8.63], [7.856, 2.803, 15.658], [9.346, 1.275, 5.265], [5.339, 0.203, 14.248], [1.461, 1.271, 8.638], [9.196, 4.045, 5.396], [5.563, 2.709, 11.969], [5.224, 5.459, 9.304], [5.823, 7.584, 16.695], [6.15, 9.936, 8.209], [1.002, 10.329, 8.056], [6.803, 3.651, 11.504], [3.392, 6.002, 7.439], [3.493, 7.612, 7.715], [4.285, 6.807, 12.709], [0.441, 7.893, 5.762], [5.853, 1.203, 6.247], [0.282, 7.858, 7.404], [1.754, 5.787, 7.505], [6.083, 5.442, 6.704], [3.86, 4.779, 14.633], [4.96, 0.492, 10.48], [0.398, 6.431, 8.214], [9.341, 2.633, 6.186], [4.426, 6.565, 10.168], [3.061, 2.176, 11.182], [2.081, 8.043, 5.49], [0.166, 2.857, 7.088], [4.703, 9.292, 6.081], [2.107, 3.489, 11.078], [6.062, 10.117, 6.592], [10.09, 9.16, 5.181], [10.224, 10.096, 14.567], [6.029, 2.026, 8.708], [0.612, 0.67, 13.664], [9.2, 10.286, 5.957], [0.884, 9.572, 9.547], [1.367, 3.624, 9.613], [0.336, 9.803, 11.08], [9.614, 5.577, 7.618], [8.165, 2.762, 11.195], [4.454, 1.512, 11.644], [9.632, 2.291, 9.298], [6.267, 6.156, 8.147], [6.95, 0.385, 13.89], [4.55, 5.86, 6.237], [9.716, 0.462, 11.119], [10.116, 6.56, 5.25], [7.469, 5.895, 5.931], [5.995, 3.833, 6.708], [8.076, 2.392, 7.165], [6.114, 0.549, 9.371], [3.107, 4.72, 11.373], [9.087, 5.544, 6.042], [8.772, 1.482, 10.362], [3.85, 4.76, 8.408], [4.888, 9.223, 14.576], [10.254, 8.359, 11.546], [0.981, 3.432, 12.254], [0.383, 6.885, 11.326], [6.465, 2.39, 7.19], [6.203, 4.553, 10.274], [0.241, 6.48, 9.763], [7.129, 6.994, 15.898], [7.444, 4.304, 12.854], [7.428, 3.373, 17.615], [4.97, 0.179, 20.927], [8.462, 1.44, 22.506], [1.372, 4.351, 16.905], [1.712, 7.484, 18.746], [2.124, 2.968, 18.181], [6.708, 2.592, 22.935], [10.1, 5.758, 12.174], [9.812, 8.716, 16.151], [10.208, 4.026, 21.404], [3.258, 2.608, 16.636], [4.969, 5.428, 20.921], [10.215, 0.15, 22.88], [1.458, 0.184, 20.922], [4.964, 6.688, 22.503], [10.259, 4.36, 14.741], [9.135, 4.318, 18.217], [10.217, 7.841, 22.933], [8.465, 8.156, 21.12], [4.966, 8.155, 21.114], [8.16, 8.056, 15.271], [6.369, 6.712, 19.011], [4.962, 1.44, 22.506], [6.57, 9.326, 19.333], [9.652, 3.992, 12.939], [1.257, 8.919, 17.418], [4.753, 1.308, 17.362], [3.047, 9.034, 19.336], [1.459, 1.441, 22.505], [10.355, 9.516, 19.41], [1.458, 2.908, 21.113], [1.461, 6.691, 22.5], [4.622, 9.922, 17.321], [1.216, 10.403, 12.331], [8.472, 1.025, 14.904], [6.718, 0.15, 22.878], [4.961, 2.902, 21.111], [3.211, 5.399, 22.865], [10.214, 9.278, 21.406], [8.457, 5.434, 20.922], [3.21, 4.021, 21.401], [8.459, 2.907, 21.115], [1.453, 5.432, 20.92], [6.699, 1.575, 18.042], [3.357, 4.122, 19.277], [5.668, 4.176, 17.024], [8.397, 6.422, 18.848], [6.658, 4.136, 19.342], [3.212, 7.838, 22.931], [8.015, 5.9, 16.82], [5.062, 8.403, 18.456], [10.713, 6.975, 15.861], [6.712, 5.399, 22.879], [0.595, 1.669, 18.281], [6.712, 7.84, 22.936], [5.015, 5.194, 18.745], [6.717, 9.274, 21.409], [8.47, 0.183, 20.924], [1.524, 0.022, 18.793], [10.177, 5.265, 16.585], [6.71, 4.025, 21.405], [6.371, 6.091, 14.779], [10.209, 2.592, 22.933], [3.212, 0.149, 22.873], [8.463, 6.688, 22.507], [3.211, 2.59, 22.931], [5.212, 1.409, 15.388], [3.17, 1.284, 18.752], [1.464, 8.158, 21.109], [10.208, 5.4, 22.875], [3.215, 9.274, 21.406], [8.835, 0.091, 16.599], [10.539, 6.43, 18.566], [9.798, 1.808, 13.526], [8.323, -0.192, 18.675], [5.819, 3.921, 14.681], [8.695, 8.184, 17.903], [2.121, 3.516, 14.884], [4.42, 7.141, 14.723], [3.58, 6.738, 18.297], [4.384, 0.737, 13.022]]}, "notes_on_the_results": {"known_limit": "Where our DFT code holds a lanthanide's 4f shell in the core, it uses pslibrary's PAW files with an added f projector. That projector was set by agreement with VASP, so a repeat in VASP isn't wholly independent. "}, "run_times": ["melt and quench of 2 cells with the learned potential PET-MAD, 64 runs (154 atoms): 1,922 to 4,210 s each on 4 vCPUs (AMD EPYC, Intel Xeon).", "r²SCAN relaxation in VASP, 128 runs (154 atoms): 624 to 10,352 s each on 16 vCPUs (AMD EPYC, Intel Xeon).", "HSE06 single point in VASP, 4 runs (154 atoms): 999 to 1,909 s each on 16 vCPUs (AMD EPYC, Intel Xeon)."]}